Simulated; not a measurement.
{"formula": "Cu2InAlSe4", "space_group": "I-42m", "property": "refractive index and optical absorption", "method": {"name": "r²SCAN by independent particles, moved to HSE06's gap, without excitons, local fields, phonons or spin–orbit coupling", "program": "dft", "known_error": "In our tests on 54 crystals with direct gaps over 1.2 eV, it missed the refractive index measured below the gap by 3% on average, while Abbe numbers were about a quarter too high, and absorption near the edge was often only half the measured."}, "notes": ["The onsets share the error of HSE06's gap. In our tests on 80 compounds of Cu or Ag, HSE06 missed the measured gap by 0.35 eV on average, and was usually too narrow.", "The remaining notes are on the crystal's structure and ground state.", "r²SCAN puts Cu's and Ag's filled d levels too high, so such a compound's gap is typically 0.6 to 1.1 eV too narrow, and can close."], "caution": "Some of these results are doubtful; see the notes after them.", "values": {"refractive_index_at_long_wavelengths": 2.74, "electronic_permittivity": 7.49, "refractive_index_at_589_nm": 2.94, "refractive_index_at_589_nm_by_polarisation": {"across c": 2.93, "along c": 2.98}, "birefringence_at_long_wavelengths": 0.056, "birefringence_at_589_nm": 0.052, "abbe_number": null, "onset_of_direct_absorption_at_1_per_μm_eV": 1.21, "onset_above_band_gap_eV": 0.03, "onset_of_direct_absorption_at_10_per_μm_eV": 2.39, "direct_absorption_at_589_nm_per_μm": 6.2, "efficiency_of_an_ideal_solar_cell_0.5_μm_thick_by_direct_absorption_percent": 31.7}, "structure": {"cell": {"a": 5.694, "c": 11.354}, "sites": [["Cu", "4d", 0, 0.5, 0.25], ["In", "2a", 0, 0, 0], ["Al", "2b", 0, 0, 0.5], ["Se", "8i", 0.2341, 0.2341, 0.3673]], "relaxed_in": "r²SCAN", "starting_structure": "a calculated one from the Alexandria database"}, "ground_state": {"method": "r²SCAN", "program": "dft", "energy_above_hull_meV_per_atom": 5, "magnetic_order": "none"}, "notes_on_the_results": {"notes": ["Every transition is moved up by 0.75 eV, which makes the least direct gap 1.18 eV, as in HSE06. That is also its band gap.", "The transition across r²SCAN's least direct gap, at Γ, is allowed: its Kane energy 2|p|²/m is 2.47 eV, as a mean over polarisations (3.7 across c and 0.00 along c). That is summed over the 2 transitions within about 0.03 eV of the lowest.", "Some polarisation reaches 1 per μm at 1.19 eV, and at 1.34 eV all of them do, a spread of 0.14 eV. By axis, it is first reached at 1.19 eV across c and 1.34 eV along c.", "Up to 8 eV, the mean ε₂, smoothed, has peaks of 3.5 at 2.8 eV, 11 at 5.3 eV and 9.2 at 7.2 eV.", "Light of 589 nm lies above the direct gap, so the index there is the real part of a complex one, which we haven't tested and which can change fast with the wavelength. The mean index rises by 0.1307 from 656 to 486 nm, for an Abbe number of 14.9, which doesn't count, since the crystal absorbs at or near those wavelengths.", "Sunlight (AM1.5G) offers 40.9 mA/cm² above the band gap of 1.18 eV, of which a film 500 nm thick on a mirror, with no reflection at its front, absorbs 38.9. With only the radiative loss of a perfect absorber with that gap, a film's efficiency would be 31.7%. That is as uncertain as the absorption near the edge.", "The shift exceeds the gap that it corrects, so the strength of the absorption near the edge is uncertain."]}, "run_times": {"this_property": ["HSE06 single point with band energies (8 atoms, 75 k-points, bands at 1 k-point): 24 s on 16 vCPUs (AMD EPYC).", "r²SCAN single point with independent-particle optics, 2 runs (8 atoms, 200 k-points): 20 s (1 k-point for the optics, 11 empty bands) and 4.0 min (35 empty bands) on 4 vCPUs (AMD EPYC).", "Together these used 24 vCPU-minutes."]}}